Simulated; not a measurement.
{"reaction": "InCl2(NHtBu) → InCl2(NH2) + Me2C=CH2", "what": "Loss of an alkene from NHtBu in (tert-butylamido)dichloroindium, in the gas", "ligands": {"NHtBu": "tert-butylamido", "NH2": "amido"}, "about": "Each species is calculated as one uncharged molecule in vacuum, in its lowest form found, whatever its form in a real solid, liquid or vapour. Molecules are chosen to fill series, and some have never been made.", "series": ["Loss of an alkene from NHtBu in MCl2(NHtBu), in the gas", "Loss of an alkene from X in InCl2X, in the gas", "Loss of an alkene from NHtBu in In(NHtBu)Z2, in the gas"], "method": {"program": "The DFT code, in Gaussian basis sets, with all electrons and scalar relativity (X2C).", "structures": "Shapes, conformers and spins were searched with the learned potential OrbMol-v2. The lowest few of each spin were then relaxed in PBE0-D3(BJ), which also gave the harmonic vibrations. That used x2c-TZVPPall on C and H, and the energies' basis on other atoms.", "energies": "Single points on those structures, each with a search for lower electronic states, in x2c-TZVPPall (quadruple zeta from K on) with added diffuse functions, and with no counterpoise correction. Open shells are unrestricted, and so is a singlet where that lowers it. Each species has the spin that is lowest in ωB97M-V, which is the main method. ωB97M(2) is a double hybrid.", "CCSD(T)": "On restricted Hartree–Fock orbitals, in x2c-TZVPPall, plus MP2's change on going to x2c-QZVPPall with added diffuse functions. Hf to Hg instead have cc-pwCVTZ-PP and cc-pwCVQZ-PP, with core potentials. The valence is correlated, with any shells just under it, and the rest is frozen. It isn't extrapolated to a complete basis.", "thermal_terms": "An ideal gas at 1 bar, of rigid rotors with PBE0-D3(BJ)'s unscaled harmonic vibrations. The entropy of modes under about 100 cm⁻¹ is damped by Grimme's formula. Only one conformer counts, so entropies and free energies of floppy molecules are rough. All the methods share these terms, and the spin–orbit shift.", "charges_and_bond_orders": "Intrinsic charges and spin populations come from the DFT code's own form of intrinsic atomic orbitals, and bond orders are Wiberg–Mayer indices in similar orbitals.", "spin_orbit_coupling": "Its shift is that of self-consistent two-component PBE0, in a triple-zeta basis with spin–orbit core potentials on heavy atoms. A light degenerate radical has its first-order lowering instead, and a free F, Cl or Br atom has its hydride's shift plus that lowering (an atom's from the DFT code's built-in PBE atom)."}, "check_against_measurements": "This kind of step is unchecked, as the check had no such case. On 16 measured enthalpies of reductive elimination (of H2, CH4, SiH4 or a halogen, mostly from groups 13 and 14), ωB97M-V is off by a mean of 11 kJ/mol (3.7%), and passes the marks that were set beforehand.", "check_of_the_search": "Of 139 random reactions that were searched again, with 2.5 times the effort and other random starts, 0 of 263 species and 2 of 32 saddles came out over 4 kJ/mol lower. The largest fall in a barrier was 41 kJ/mol (13%). The reaction enthalpies moved by a mean of 0.1 kJ/mol (0.04%). That leaves out 1 whose repeat hadn't ended.", "doubts": ["Some of these results are doubtful; see the notes after them."], "products_less_reactants": {"enthalpy_at_298_K_kJ_per_mol": {"ωB97M-V": 65.4, "PBE0-D3(BJ)": 71.9, "r²SCAN-D4": 65.7, "ωB97M(2)": 70.0, "CCSD(T)": 67.9}, "agreement": "The 5 values agree on its sign. They span 7 kJ/mol, or 10% of ωB97M-V's.", "its_parts_kJ_per_mol": {"ωB97M-V electronic energy": 75.2, "spin–orbit shift": 0.0, "PBE0-D3(BJ) zero-point energy": -12.1, "heating to 298 K": 2.2}, "PBE0-D3(BJ)_entropy_at_298_K_J_per_mol_K": 183, "ωB97M-V_Gibbs_energy_at_1_bar_kJ_per_mol": {"298 K": 11, "500 K": -29, "700 K": -68}, "D3(BJ)_dispersion's_part_of_PBE0's_value_kJ_per_mol": 16.8}, "barrier": {"path": "One step, in the reactant's spin, in which a hydrogen moves from the alkyl group's second carbon to the ligand's donor atom, whose bond to that group breaks. No other mechanism was searched, and one may be faster.", "search": "It's the lowest found in 24 tries with the learned potential OrbMol-v2, refined in PBE0-D3(BJ). Only the potential's own saddle, which lies close by, was followed downhill to both sides.", "check_against_measurements": "This kind of step is unchecked, as the check had no such case. A check on 9 measured activation energies (of β-hydride elimination from alkyls of B, Al and Ga, and of the decay of SiH4, Si2H6 and GeH4) missed its marks, as only 5 gave a saddle in PBE0. With ωB97M-V added for such saddles, 9 of the same cases give one, and ωB97M-V is off by a mean of 10 kJ/mol (6.3%), and most on Si2H6, whose saddle lies under its products. Its changes between like molecules are 83% off, and too few are clear for a verdict.", "from_the_separate_reactants_to_the_saddle_without_tunnelling": {"enthalpy_at_298_K_kJ_per_mol": {"ωB97M-V": 295.0, "PBE0-D3(BJ)": 254.2, "r²SCAN-D4": 234.5, "ωB97M(2)": 290.5, "CCSD(T)": 268.4}, "agreement": "The 5 values agree on its sign. They span 61 kJ/mol, or 21% of ωB97M-V's.", "its_parts_kJ_per_mol": {"ωB97M-V electronic energy": 311.1, "spin–orbit shift": 0.1, "PBE0-D3(BJ) zero-point energy": -16.3, "heating to 298 K": 0.1}, "PBE0-D3(BJ)_entropy_at_298_K_J_per_mol_K": 4, "ωB97M-V_Gibbs_energy_at_1_bar_kJ_per_mol": {"298 K": 294, "500 K": 293, "700 K": 292}, "D3(BJ)_dispersion's_part_of_PBE0's_value_kJ_per_mol": -0.9}, "saddle_in_PBE0-D3(BJ)": {"imaginary_wavenumber_cm⁻¹": 1898, "breaking": [{"bond": "C–H", "length_Å": 1.566, "order": 0.33}, {"bond": "N–C", "length_Å": 1.558, "order": 0.87}], "forming": [{"bond": "N–H", "length_Å": 1.195, "order": 0.54}], "moving_hydrogen's_intrinsic_charge_e": 0.28, "centre's_intrinsic_charge_e": 0.81, "atoms_Å": "In 0.000 0.000 0.000; Cl -0.664 -1.155 1.928; Cl -0.086 2.354 0.177; C 2.407 0.681 -2.969; C 2.790 -0.116 -1.740; C 3.632 -1.329 -1.943; C 3.296 0.764 -0.616; N 1.584 -0.943 -1.202; H 3.284 1.205 -3.352; H 1.643 1.427 -2.745; H 2.038 0.027 -3.764; H 3.628 -1.788 -2.926; H 2.400 -1.810 -1.105; H 4.546 -1.427 -1.369; H 3.497 0.171 0.279; H 2.587 1.555 -0.366; H 4.231 1.236 -0.918; H 1.089 -1.280 -2.030"}}, "rates": {"method": "Transition-state theory for this one path, with no tunnelling or recrossing. It's capped where the step or its reverse would outrun the collisions of hard spheres 5 Å across. It's the forward rate alone, in the high-pressure limit, so a small molecule at a reactor's pressure can be far slower, and a surface far faster. The rates aren't checked against measurements, and an error of 10 kJ/mol changes one 8-fold at 300 °C. The methods share their entropies, whose error can be tenfold too, and isn't in the spread.", "200 °C": {"log10_of_the_rate_per_s": {"ωB97M-V": -19.4, "PBE0-D3(BJ)": -14.9, "r²SCAN-D4": -12.7, "ωB97M(2)": -18.9, "CCSD(T)": -16.4}, "spread_across_methods_in_powers_of_ten": 6.7, "in_ωB97M-V": {"set_by": "the saddle", "ΔH_kJ_per_mol": 295, "log10_of_the_prefactor_of_exp(−ΔH/RT)_per_s": 13.2}}, "300 °C": {"log10_of_the_rate_per_s": {"ωB97M-V": -13.6, "PBE0-D3(BJ)": -9.9, "r²SCAN-D4": -8.1, "ωB97M(2)": -13.2, "CCSD(T)": -11.2}, "spread_across_methods_in_powers_of_ten": 5.5, "in_ωB97M-V": {"set_by": "the saddle", "ΔH_kJ_per_mol": 295, "log10_of_the_prefactor_of_exp(−ΔH/RT)_per_s": 13.3}}, "400 °C": {"log10_of_the_rate_per_s": {"ωB97M-V": -9.6, "PBE0-D3(BJ)": -6.4, "r²SCAN-D4": -4.9, "ωB97M(2)": -9.2, "CCSD(T)": -7.5}, "spread_across_methods_in_powers_of_ten": 4.7, "in_ωB97M-V": {"set_by": "the saddle", "ΔH_kJ_per_mol": 295, "log10_of_the_prefactor_of_exp(−ΔH/RT)_per_s": 13.3}}}, "species": [{"species": "InCl2(NHtBu)", "name": "(tert-butylamido)dichloroindium", "formula": "C4H10Cl2InN", "spin": "singlet", "starts_relaxed": {"by the learned potential": 32, "by DFT, until clearly higher": 3}, "in_PBE0-D3(BJ)": {"bonds_to_the_centre": [{"ligand": "Cl", "count": 2, "distances_Å": {"In–Cl": 2.314}, "bond_order": 0.89, "relaxed_force_constant_N_per_m": 209, "ligand's_intrinsic_charge_e": -0.37}, {"ligand": "NHtBu", "count": 1, "distances_Å": {"In–N": 2.002}, "bond_order": 0.95, "relaxed_force_constant_N_per_m": 258, "ligand's_intrinsic_charge_e": -0.27}], "angles_degrees": {"Cl–In–Cl": [115], "Cl–In–N": [118, 127]}, "centre's_charge_e": {"intrinsic": 1.02, "Bader": 1.6}, "dipole_moment_D": 3.68, "highest_filled_level_eV": -7.26, "orbital_gap_eV": 5.3, "zero_point_energy_kJ_per_mol": 367.1, "entropy_at_298_K_J_per_mol_K": 460, "strongest_harmonic_infrared_bands_[cm⁻¹,km/mol]": [[374, 70], [1248, 121], [1392, 32], [3121, 69], [3139, 40]], "atoms_Å": "In 0.000 0.000 0.000; Cl 0.721 1.628 1.477; Cl -2.300 -0.150 -0.246; C 2.925 -0.061 -2.037; C 2.580 -1.243 -1.133; C 3.054 -2.541 -1.783; C 3.256 -1.070 0.220; N 1.137 -1.367 -0.921; H 3.999 0.003 -2.222; H 2.611 0.879 -1.572; H 2.417 -0.152 -3.000; H 2.573 -2.686 -2.754; H 2.813 -3.394 -1.148; H 4.133 -2.519 -1.945; H 3.029 -1.916 0.870; H 2.924 -0.154 0.716; H 4.339 -1.002 0.104; H 0.670 -1.768 -1.724"}}, {"species": "InCl2(NH2)", "name": "amidodichloroindium", "formula": "H2Cl2InN", "spin": "singlet", "starts_relaxed": {"by the learned potential": 24, "by DFT, until clearly higher": 3}, "in_PBE0-D3(BJ)": {"bonds_to_the_centre": [{"ligand": "Cl", "count": 2, "distances_Å": {"In–Cl": 2.31}, "bond_order": 0.9, "relaxed_force_constant_N_per_m": 216, "ligand's_intrinsic_charge_e": -0.37}, {"ligand": "NH2", "count": 1, "distances_Å": {"In–N": 2.002}, "bond_order": 0.95, "relaxed_force_constant_N_per_m": 258, "ligand's_intrinsic_charge_e": -0.33}], "angles_degrees": {"Cl–In–Cl": [117], "Cl–In–N": [121]}, "centre's_charge_e": {"intrinsic": 1.07, "Bader": 1.62}, "dipole_moment_D": 2.83, "highest_filled_level_eV": -8.13, "orbital_gap_eV": 5.95, "zero_point_energy_kJ_per_mol": 71.8, "entropy_at_298_K_J_per_mol_K": 354, "strongest_harmonic_infrared_bands_[cm⁻¹,km/mol]": [[382, 78], [446, 128], [634, 38], [809, 34], [3673, 29]], "atoms_Å": "In 0.000 0.000 0.000; Cl 0.359 -2.025 -1.051; Cl 1.663 1.591 -0.189; N -1.755 0.426 0.864; H -1.732 1.148 1.571; H -2.277 -0.366 1.209"}}, {"species": "Me2C=CH2", "name": "isobutene", "formula": "C4H8", "smiles": "C=C(C)C", "spin": "singlet"}], "notes_on_the_results": {"doubts": ["ωB97M-V's barrier is 27 kJ/mol above CCSD(T)'s 284 (both electronic), so the main value is unsure.", "In ωB97M-V, the saddle is a mixture of spins (⟨S²⟩ is 0.24, against 0.00 for a pure singlet), and its energy isn't corrected for that."]}, "run_times": ["search over shapes, conformers and spins, with the learned potential OrbMol-v2, 3 runs (6 to 18 atoms): 18 to 94 s each on 4 vCPUs (AMD EPYC, Intel Xeon).", "PBE0-D3(BJ) relaxations and vibrations, in the DFT code (18 atoms): 457 s on 8 vCPUs (AMD EPYC).", "single points in four functionals, with PBE0's charges and bond orders, in the DFT code, 2 runs (18 atoms): 138 to 306 s each on 8 vCPUs (AMD EPYC).", "PBE0-D3(BJ) relaxations and vibrations, in the DFT code, 2 runs (6 to 12 atoms): 16 to 189 s each on 4 vCPUs (AMD EPYC).", "single points in four functionals, with PBE0's charges and bond orders, in the DFT code, 2 runs (6 to 12 atoms): 53 to 61 s each on 4 vCPUs (AMD EPYC).", "PBE0 single points without and with spin–orbit coupling, in the DFT code, 2 runs (18 atoms): 19 to 271 s each on 8 vCPUs (AMD EPYC).", "CCSD(T) in a triple-zeta basis, and MP2 in a quadruple-zeta one, in the DFT code, 2 runs (18 atoms): 358 to 414 s each on 32 vCPUs (Intel Xeon).", "PBE0 single points without and with spin–orbit coupling, in the DFT code, 2 runs (6 to 12 atoms): 4 to 10 s each on 4 vCPUs (AMD EPYC).", "CCSD(T) in a triple-zeta basis, and MP2 in a quadruple-zeta one, in the DFT code, 2 runs (6 to 12 atoms): 16 to 21 s each on 8 vCPUs (AMD EPYC).", "search for the saddle point, with the learned potential OrbMol-v2 (18 atoms): 231 s on 4 vCPUs (AMD EPYC).", "PBE0-D3(BJ) saddle search and vibrations, in the DFT code (18 atoms): 527 s on 8 vCPUs (AMD EPYC)."]}